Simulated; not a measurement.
{"formula": "TeO2", "space_group": "P-1", "property": "electric field gradients and quadrupole couplings", "method": {"name": "r²SCAN", "program": "dft", "known_error": "In our tests on 74 crystals, 83 quadrupole couplings of various elements lay typically 10% from the measured ones, and within 25% four times in five, though small ones can be far off."}, "notes": ["The gradients are for atoms at rest. Vzz is the tensor's principal value of largest size. A coupling is the size of eQVzz/h, for the isotope's tabulated quadrupole moment Q (Stone, IAEA, INDC(NDS)-0833, 2021). A site's number counts its element's sites in the structure's order.", "Spin–orbit coupling is left out, which can move the gradients at and beside Te. In our tests it moved some heavy elements' by next to nothing, and Bi's in Bi₂Se₃ by over half.", "The remaining notes are on the crystal's structure and ground state.", "The gap in r²SCAN is typically 20 to 30% too narrow, by our tests."], "caution": "Some of these results are doubtful; see the notes after them.", "values": {"sites": {"Te1": {"Vzz_1e21_V_per_m2": -47.5, "asymmetry": 0.2}, "Te2": {"Vzz_1e21_V_per_m2": -46.9, "asymmetry": 0.2}, "Te3": {"Vzz_1e21_V_per_m2": -55.6, "asymmetry": 0.24}, "O1": {"Vzz_1e21_V_per_m2": -9.68, "asymmetry": 0.95, "Vzz_axis": "at 88° to its shortest bond (to Te)", "isotope": "17O", "quadrupole_coupling_size_MHz": 5.99, "highest_NQR_line_MHz": 1.6}, "O2": {"Vzz_1e21_V_per_m2": 10.7, "asymmetry": 0.64, "Vzz_axis": "at 12° to its shortest bond (to Te)", "isotope": "17O", "quadrupole_coupling_size_MHz": 6.65, "highest_NQR_line_MHz": 1.87}, "O3": {"Vzz_1e21_V_per_m2": 10.5, "asymmetry": 0.46, "Vzz_axis": "at 15° to its shortest bond (to Te)", "isotope": "17O", "quadrupole_coupling_size_MHz": 6.52, "highest_NQR_line_MHz": 1.88}, "O4": {"Vzz_1e21_V_per_m2": 12.1, "asymmetry": 0.45, "Vzz_axis": "at 15° to its shortest bond (to Te)", "isotope": "17O", "quadrupole_coupling_size_MHz": 7.5, "highest_NQR_line_MHz": 2.17}, "O5": {"Vzz_1e21_V_per_m2": 11.7, "asymmetry": 0.76, "Vzz_axis": "at 20° to its shortest bond (to Te)", "isotope": "17O", "quadrupole_coupling_size_MHz": 7.25, "highest_NQR_line_MHz": 2.0}, "O6": {"Vzz_1e21_V_per_m2": 11.7, "asymmetry": 0.28, "Vzz_axis": "at 19° to its shortest bond (to Te)", "isotope": "17O", "quadrupole_coupling_size_MHz": 7.25, "highest_NQR_line_MHz": 2.14}}}, "structure": {"cell": {"a": 5.794, "b": 7.071, "c": 7.866, "alpha": 73.79, "beta": 93.96, "gamma": 69.18}, "sites": [["Te", "2i", 0.0424, 0.4615, 0.2504], ["Te", "2i", 0.2472, 0.8218, 0.9763], ["Te", "2i", 0.3876, 0.8699, 0.4121], ["O", "2i", -0.0259, 0.8538, 0.1124], ["O", "2i", 0.0949, 0.1718, 0.2648], ["O", "2i", 0.2548, 0.497, 0.0793], ["O", "2i", 0.282, 0.4056, 0.4534], ["O", "2i", 0.3924, 0.9833, 0.6323], ["O", "2i", 0.4647, 0.8177, 0.1709]], "relaxed_in": "r²SCAN", "starting_structure": "a calculated one from the Open Quantum Materials Database"}, "ground_state": {"method": "r²SCAN", "program": "dft", "energy_above_hull_meV_per_atom": 27, "magnetic_order": "none"}, "notes_on_the_results": {"notes": ["By Löwdin's projections, O4's p orbital along the axis of Vzz holds 1.45 electrons, and the two across it 1.80 each on average; O5's p orbital along the axis of Vzz holds 1.46 electrons, and the two across it 1.78 each on average; O6's p orbital along the axis of Vzz holds 1.45 electrons, and the two across it 1.80 each on average. These counts move charge from anions to cations, so they compare only between sites with like neighbours, and to about 0.03 electron. In our tests such counts followed large changes of a gradient, but not always those of about 10%.", "Where the asymmetry is near 1, Vzz's sign and axis say little.", "The remaining notes are on the crystal's structure and ground state.", "The crystal's relaxation moved far from the starting structure.", "The crystal lies 27 meV per atom above another structure of this formula, a measured one (COD 1520934) in space group P2_12_12_1, whose strongest bonds, judged by their lengths, form a three-dimensional network.", "Another structure of this formula, a measured one (COD 1530871) in space group P4_32_12, whose strongest bonds, judged by their lengths, form a three-dimensional network, lies 26 meV per atom below the crystal."]}, "run_times": {"this_property": ["r²SCAN single point with electric field gradients (18 atoms, 140 k-points): 13 s on 16 vCPUs (AMD EPYC).", "r²SCAN single point (18 atoms, 140 k-points): 17 s on 16 vCPUs (AMD EPYC).", "Together these used 8.0 vCPU-minutes."]}}